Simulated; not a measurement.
{"formula": "Fe3Co", "space_group": "R-3m", "property": "orbital make-up of the electronic states", "method": {"name": "r²SCAN, with Löwdin's projections of the states", "program": "our DFT code", "known_error": "In our tests on 61 crystals, our DFT code and VASP agreed within 0.05 eV on a centre and 1 point on a share nine times in ten, but another choice of orbitals often changes a share by 10 to 60% of itself, and typically moves a centre by 0.1 eV, or by 0.3 for an early metal's d and 0.7 for a metal's p."}, "notes": ["Our DFT code projects the states on free atoms' orbitals, made orthogonal by Löwdin's method, and our own script averages over energy, so counts and shares are approximate.", "A shell's centre is the mean energy of the middle 80% of its filled states, over all its element's atoms, and its marks are the means around their 10% and 90% points. Its count includes its share of the bonds, so a formally empty shell has one too.", "Energies are from the Fermi level, and states are counted down to −12 eV. A shell may have gaps between its marks, so its centre is a mean and needn't be a level. Weight in a distant band can pull a mark far out, and the centre too.", "Densities of states are of both spins, and are converged to about 5%, except beside narrow peaks and in dips. Those at the Fermi level are averaged over about 0.1 eV, so beside a steep edge they take in its tail.", "The rest of the states lies in shells that aren't named, such as most elements' outer s, or in no orbital, as between the atoms. Most metals' empty p shells aren't projected on, so their neighbours' counts and shares take in part of that weight.", "The remaining notes are on the crystal's structure and ground state.", "r²SCAN puts the magnetic metals Cr, Fe and Co too low in energy beside many of their compounds, so one that has been made can seem unstable, most of all where that element is among its competing phases.", "r²SCAN can give a metal moments that are too large, or that the real one lacks, and can choose the wrong order."], "caution": "The crystal's structure or ground state is in some doubt; see the notes after the results.", "values": {"filled_shells": {"Fe 3d": {"electrons_per_atom": 6.8, "centre_eV": -2.48, "lower_mark_eV": -4.6, "upper_mark_eV": -0.8}, "Co 3d": {"electrons_per_atom": 7.7, "centre_eV": -2.76, "lower_mark_eV": -4.7, "upper_mark_eV": -1.2}}, "states_at_the_fermi_level_per_eV_per_atom": 0.32, "mean_states_per_eV_per_atom_in_ranges_from_the_fermi_level": {"−1.5 to 0 eV": 1.2, "−0.3 to 0 eV": 0.44, "0 to 0.3 eV": 0.33, "0 to 1.5 eV": 0.61}, "shares_at_the_fermi_level_percent": {"Fe 3d": 63, "Co 3d": 14, "the rest": 22}, "states_at_the_fermi_level_per_eV_per_atom_of_its_element": {"Fe 3d": 0.27, "Co 3d": 0.19}}, "structure": {"cell": {"a": 8.02, "c": 2.472}, "sites": [["Fe", "9d", 0.5, 0, 0.5], ["Co", "3b", 0, 0, 0.5]], "relaxed_in": "r²SCAN", "starting_structure": "a calculated one from the Alexandria database"}, "ground_state": {"method": "r²SCAN", "program": "our DFT code", "energy_above_hull_meV_per_atom": 29, "magnetic_order": "ferromagnetic"}, "notes_on_the_results": {"notes": ["Within 1.5 eV of the Fermi level the density of states, per eV and atom and averaged over about 0.1 eV, is highest (1.81) at the lower end of that range. Within 1.5 eV of the Fermi level it is lowest (0.32) at +0.10 eV.", "The remaining notes are on the crystal's structure and ground state.", "Another structure of this formula, one from the Materials Project in space group P4/mmm, lies 23 meV per atom below the crystal."]}, "run_times": {"this_property": ["Our DFT code, r²SCAN single point with density of states (4 atoms, 15×15×15 k-mesh, 28×28×28 k-mesh for the density of states, spin-polarised): 47 s on 16 vCPUs (AMD EPYC)."]}}